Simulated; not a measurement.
{"formula": "LiBiPd2O4", "space_group": "P4/nmm", "property": "effective masses", "method": {"name": "r²SCAN without spin–orbit coupling or phonons, as the bare bands' conductivity masses, averaged over each edge's carriers at 300 K", "program": "The DFT code and BoltzTraP2 26.3.1"}, "notes": ["A carrier's mass is the harmonic mean over directions.", "The distance to the next band is the least at one k-point, among the states within 0.1 eV of the edge.", "Spin–orbit coupling on its heavy atoms can change the masses markedly."], "caution": "Some of these results are doubtful; see the notes after them.", "values": {"electron_mass_mₑ": 0.48, "electron_masses_by_direction_mₑ": {"in the ab plane": 0.45, "along c": 0.56}, "electron_density_of_states_mass_mₑ": 0.75, "effective_density_of_conduction_states_at_300_K_per_cm3": 1.6e+19, "conduction_bottom_at": "A", "distance_to_the_next_conduction_band_eV": 0.0, "hole_mass_mₑ": 0.91, "hole_masses_by_direction_mₑ": {"in the ab plane": 1.1, "along c": 0.64}, "hole_density_of_states_mass_mₑ": 0.91, "effective_density_of_valence_states_at_300_K_per_cm3": 2.2e+19, "valence_top_at": "Z", "distance_to_the_next_valence_band_eV": 0.64}, "structure": {"origin_choice": 2, "cell": {"a": 6.906, "c": 4.364}, "sites": [["Li", "2a", 0.75, 0.25, 0], ["Bi", "2c", 0.25, 0.25, -0.0103], ["Pd", "4e", 0, 0, 0.5], ["O", "8i", 0.25, 0.5239, 0.2622]], "relaxed_in": "r²SCAN", "starting_structure": "a measured one from the Crystallography Open Database"}, "ground_state": {"method": "r²SCAN", "program": "dft", "energy_above_hull_meV_per_atom": 0, "magnetic_order": "none"}, "notes_on_the_results": {"notes": ["Two bands meet at the conduction bottom.", "The gap of these bands, 0.60 eV, is well under HSE06's with spin–orbit coupling, 1.65, so their edges may be other states than the real ones, or have other shapes.", "The remaining notes are on the crystal's structure and ground state.", "In our tests on compounds of Rh, Ir, Pd, Pt or Au with oxygen or a halogen, so narrow a gap in r²SCAN was typically 45 to 65% narrower than HSE06's, which may itself be too wide."], "on_the_method": {"known_error": "These bands' gap is far from HSE06's, which our tests don't cover, and a light band's mass can then be off by a factor of two or more."}}, "run_times": {"this_property": ["r²SCAN single point with band energies (16 atoms, 175 k-points, bands at 36 k-points): 20 s on 4 vCPUs (AMD EPYC).", "r²SCAN single point with band energies, 5 runs (16 atoms, 175 k-points): from 9 s (bands at 124 k-points) to 15 s (bands at 320 k-points) on 16 vCPUs (AMD EPYC), summing to 56 s.", "BoltzTraP2, band interpolation and Boltzmann transport (16 atoms, 3 bands, 316 irreducible k-points): 9 s on 4 vCPUs (Intel Xeon).", "Together these used 17 vCPU-minutes."]}}